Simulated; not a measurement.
{"series": "Responses to fields and strains: Fluorite oxides with 2 Gd on cation sites and 1 anion vacancy, in a cell of 32 formula units, as a (001) film at +3% strain", "what_changes": "the host", "about": "These values are gathered from the members' own records, and the series may have further members that aren't given here. A pair of members is compared in the methods that have both. The methods disagree on it if two put it in opposite orders, each by more than any stated margin, and it's otherwise too close to tell if one is within that margin. Signs are counted likewise. A percentage is null where the mean size is within the margin. Agreement between methods doesn't show that they're right.", "quantities": [{"quantity": "the polar phase's static permittivity normal to the film", "methods_and_checks": ["DFT, for one domain at 0 K, from structures that the learned potential PET-MAD proposed. Each functional has its own relaxations. Against measurements, the static permittivity of stress-free cells in r²SCAN+rVV10 had errors of −31 to +145% (8 values) in HfO2 and its alloys and −11 to +27% (6 values) in ZrO2 and its alloys."], "members": [{"member": "Hf0.5Zr0.5O2", "r²SCAN+rVV10": 28.8, "PBEsol": 30.1, "LDA": 27.0}, {"member": "HfO2", "r²SCAN+rVV10": 27.0, "PBEsol": 28.5, "LDA": 25.0}, {"member": "ZrO2", "r²SCAN+rVV10": 33.7, "r²SCAN": 35.6, "PBEsol": 33.6, "LDA": 30.7}], "agreement": {"margin": 0.3, "all methods": {"on_each_member's_sign": {"agree": 3, "disagree": 0}, "on_each_pair's_order": {"agree": 3, "disagree": 0}}, "PBEsol against r²SCAN+rVV10": {"on_each_member's_sign": {"agree": 3, "disagree": 0}, "on_each_pair's_order": {"agree": 3, "disagree": 0}, "mean_difference": 0.9, "mean_absolute_difference_as_percent_of_the_mean_size": 3.2, "mean_absolute_difference_in_changes_between_members_as_percent_of_their_mean_size": 23.9}, "LDA against r²SCAN+rVV10": {"on_each_member's_sign": {"agree": 3, "disagree": 0}, "on_each_pair's_order": {"agree": 3, "disagree": 0}, "mean_difference": -2.27, "mean_absolute_difference_as_percent_of_the_mean_size": 7.6, "mean_absolute_difference_in_changes_between_members_as_percent_of_their_mean_size": 17.9}}}, {"quantity": "the polar phase's e33, in C/m²", "methods_and_checks": ["DFT, for one domain at 0 K, from structures that the learned potential PET-MAD proposed. Each functional has its own relaxations. Signs are for an axis along the polarisation, as counted from the fluorite structure. This quantity wasn't checked against measurements in HfO2 or ZrO2."], "members": [{"member": "Hf0.5Zr0.5O2", "r²SCAN+rVV10": -2.49, "PBEsol": -2.42, "LDA": -2.37}, {"member": "HfO2", "r²SCAN+rVV10": -2.69, "PBEsol": -2.65, "LDA": -2.34}, {"member": "ZrO2", "r²SCAN+rVV10": -2.22, "r²SCAN": -2.15, "PBEsol": -2.16, "LDA": -2.27}], "agreement": {"margin": 0.015, "all methods": {"on_each_member's_sign": {"agree": 3, "disagree": 0}, "on_each_pair's_order": {"agree": 2, "disagree": 1}}, "PBEsol against r²SCAN+rVV10": {"on_each_member's_sign": {"agree": 3, "disagree": 0}, "on_each_pair's_order": {"agree": 3, "disagree": 0}, "mean_difference": 0.0567, "mean_absolute_difference_as_percent_of_the_mean_size": 2.3, "mean_absolute_difference_in_changes_between_members_as_percent_of_their_mean_size": 6.4}, "LDA against r²SCAN+rVV10": {"on_each_member's_sign": {"agree": 3, "disagree": 0}, "on_each_pair's_order": {"agree": 2, "disagree": 1}, "mean_difference": 0.14, "mean_absolute_difference_as_percent_of_the_mean_size": 7.0, "mean_absolute_difference_in_changes_between_members_as_percent_of_their_mean_size": 85.1}}}, {"quantity": "the polar phase's d33 with its plane clamped, in pm/V", "methods_and_checks": ["DFT, for one domain at 0 K, from structures that the learned potential PET-MAD proposed. Each functional has its own relaxations. Signs are for an axis along the polarisation, as counted from the fluorite structure. This quantity wasn't checked against measurements in HfO2 or ZrO2."], "members": [{"member": "Hf0.5Zr0.5O2", "note": "Its own record lists a doubt. The polar phase's softest strain has a modulus of 37 GPa in r²SCAN+rVV10, 33 GPa in PBEsol and 54 GPa in LDA, so the constants d that involve it are uncertain.", "r²SCAN+rVV10": -8.19, "PBEsol": -8.34, "LDA": -7.49}, {"member": "HfO2", "note": "Its own record lists a doubt. The polar phase's softest strain has a modulus of 34 GPa in r²SCAN+rVV10, 27 GPa in PBEsol and 53 GPa in LDA, so the constants d that involve it are uncertain.", "r²SCAN+rVV10": -9.15, "PBEsol": -9.86, "LDA": -7.2}, {"member": "ZrO2", "note": "Its own record lists a doubt. The polar phase's softest strain has a modulus of 40 GPa in r²SCAN+rVV10, 21 GPa in r²SCAN, 38 GPa in PBEsol and 56 GPa in LDA, so the constants d that involve it are uncertain.", "r²SCAN+rVV10": -6.81, "r²SCAN": -7.2, "PBEsol": -6.94, "LDA": -7.02}], "agreement": {"margin": 0.05, "all methods": {"on_each_member's_sign": {"agree": 3, "disagree": 0}, "on_each_pair's_order": {"agree": 2, "disagree": 1}}, "PBEsol against r²SCAN+rVV10": {"on_each_member's_sign": {"agree": 3, "disagree": 0}, "on_each_pair's_order": {"agree": 3, "disagree": 0}, "mean_difference": -0.33, "mean_absolute_difference_as_percent_of_the_mean_size": 4.1, "mean_absolute_difference_in_changes_between_members_as_percent_of_their_mean_size": 24.8}, "LDA against r²SCAN+rVV10": {"on_each_member's_sign": {"agree": 3, "disagree": 0}, "on_each_pair's_order": {"agree": 2, "disagree": 1}, "mean_difference": 0.813, "mean_absolute_difference_as_percent_of_the_mean_size": 11.8, "mean_absolute_difference_in_changes_between_members_as_percent_of_their_mean_size": 92.3}}}, {"quantity": "the tetragonal phase's static permittivity normal to the film, with its fourfold axis in the film's plane", "methods_and_checks": ["DFT, for one domain at 0 K, from structures that the learned potential PET-MAD proposed. Each functional has its own relaxations. Against measurements, the static permittivity of stress-free cells in r²SCAN+rVV10 had errors of −31 to +145% (8 values) in HfO2 and its alloys and −11 to +27% (6 values) in ZrO2 and its alloys."], "members": [{"member": "Hf0.5Zr0.5O2", "note": "In every method the tetragonal cell has distorted with the cell's own period, and only 11 to 19% of the Hf and Zr that could have eight bonds keep them. That can halve its permittivity.", "r²SCAN": 25.3, "PBEsol": 25.9, "LDA": 26.8}, {"member": "HfO2", "note": "In every method the tetragonal cell has distorted with the cell's own period, and only 4 to 8% of the Hf and Zr that could have eight bonds keep them. That can halve its permittivity.", "r²SCAN+rVV10": 26.9, "r²SCAN": 27.7, "PBEsol": 28.3, "LDA": 26.2}, {"member": "ZrO2", "note": "In every method the tetragonal cell has distorted with the cell's own period, and only 8 to 11% of the Hf and Zr that could have eight bonds keep them. That can halve its permittivity.", "r²SCAN+rVV10": 30.3, "PBEsol": 30.9, "LDA": 29.2}]}, {"quantity": "the monoclinic phase's static permittivity normal to the film, with its long axis (when stress-free) in the film's plane and its twofold axis in the film's plane", "methods_and_checks": ["DFT, for one domain at 0 K, from structures that the learned potential PET-MAD proposed. Each functional has its own relaxations. Against measurements, the static permittivity of stress-free cells in r²SCAN+rVV10 had errors of −31 to +145% (8 values) in HfO2 and its alloys and −11 to +27% (6 values) in ZrO2 and its alloys."], "members": [{"member": "Hf0.5Zr0.5O2", "r²SCAN+rVV10": 20.4, "r²SCAN": 20.8, "PBEsol": 21.4, "LDA": 20.3}, {"member": "HfO2", "r²SCAN+rVV10": 19.2, "r²SCAN": 19.6, "PBEsol": 20.3, "LDA": 19.4}, {"member": "ZrO2", "r²SCAN+rVV10": 21.6, "r²SCAN": 22.1, "PBEsol": 22.6, "LDA": 21.3}], "agreement": {"margin": 0.2, "all methods": {"on_each_member's_sign": {"agree": 3, "disagree": 0}, "on_each_pair's_order": {"agree": 3, "disagree": 0}}, "r²SCAN against r²SCAN+rVV10": {"on_each_member's_sign": {"agree": 3, "disagree": 0}, "on_each_pair's_order": {"agree": 3, "disagree": 0}, "mean_difference": 0.433, "mean_absolute_difference_as_percent_of_the_mean_size": 2.1, "mean_absolute_difference_in_changes_between_members_as_percent_of_their_mean_size": 4.2}, "PBEsol against r²SCAN+rVV10": {"on_each_member's_sign": {"agree": 3, "disagree": 0}, "on_each_pair's_order": {"agree": 3, "disagree": 0}, "mean_difference": 1.03, "mean_absolute_difference_as_percent_of_the_mean_size": 5.1, "mean_absolute_difference_in_changes_between_members_as_percent_of_their_mean_size": 4.2}, "LDA against r²SCAN+rVV10": {"on_each_member's_sign": {"agree": 3, "disagree": 0}, "on_each_pair's_order": {"agree": 3, "disagree": 0}, "mean_difference": -0.0667, "mean_absolute_difference_as_percent_of_the_mean_size": 1.0, "mean_absolute_difference_in_changes_between_members_as_percent_of_their_mean_size": 20.8}}}]}